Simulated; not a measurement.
{"formula": "Pt3Zn", "space_group": "Pm-3m", "property": "surface energy and work function", "of": {"face": "(1 0 0)", "terminations": ["PtZn, with 2 Pt at 1.95 Å beneath it as cut", "2 Pt, with PtZn at 1.95 Å beneath it as cut"]}, "method": {"name": "r²SCAN on a slab", "program": "dft", "known_error": "In our r²SCAN tests, work functions were 0.2 eV too low on average and up to 0.7 (37 faces of 16 crystals), and five elements' mean surface energies within 21% of measurement; compounds' are untested."}, "notes": ["The surface stress is rough: in our test on one face of a metal, it went from 0.8 to 1.9 N/m with the mesh and the thickness.", "The cut breaks 26.4 Pt–Pt (2.75 Å) and 26.4 Pt–Zn (2.75 Å) bonds per nm², for the two new faces together.", "The slab's two sides differ, so its energy and stress are their means, and any pair of numbers is in the order of the terminations.", "The slab is bare and stoichiometric. A learned potential (PET-OMat) chose its cut and starting positions, from which r²SCAN relaxed it, with its middle held. A reconstruction may have been missed, and no other thickness was tried.", "The values leave out spin–orbit coupling."], "structure": {"cell": {"a": 3.895}, "sites": [["Pt", "3c", 0, 0.5, 0.5], ["Zn", "1a", 0, 0, 0]], "relaxed_in": "r²SCAN", "starting_structure": "a measured one from the Crystallography Open Database", "slab": {"atoms": 16, "thickness_A": 15.6, "surface_cell": {"a": 3.89, "b": 3.89, "gamma": 90.0}}}, "values": {"mean_surface_energy_J_per_m2": 1.89, "work_function_eV": [5.13, 5.53], "mean_tensile_surface_stress_averaged_over_directions_N_per_m": 3.0, "outer_atoms_move_out_from_slab_middle_A": [{"Pt": -0.04, "Zn": -0.01}, {"Pt": -0.08}]}, "ground_state": {"method": "r²SCAN", "program": "dft", "energy_above_hull_meV_per_atom": 0, "magnetic_order": "none"}, "run_times": {"this_property": ["The learned potential PET-OMat, first guess at the structure, which DFT may not use (4 atoms): 7 s on 4 vCPUs (Intel Xeon).", "The learned potential PET-OMat, screening and relaxations of candidate slabs, 3 runs (at most 112 atoms): from 26 s (1 face) to 56 s (8 faces) on 16 vCPUs, summing to 1.8 min.", "r²SCAN relaxation in a fixed cell (28 atoms, 49 k-points, cell with vacuum, 4 steps): 47 s on 4 vCPUs (Intel Xeon 6975P-C).", "r²SCAN relaxation in a fixed cell, 4 runs (cell with vacuum): from 13 s (16 atoms, 100 k-points, 5 steps) to 63 s (48 atoms, 35 k-points, 5 steps) on 16 vCPUs (AMD EPYC), summing to 2.7 min.", "r²SCAN single point, 6 runs: from 13 s (4 atoms, 3,332 k-points) to 54 s (28 atoms, 100 k-points, cell with vacuum) on 4 vCPUs (AMD EPYC), summing to 3.7 min.", "r²SCAN single point, 3 runs (cell with vacuum): from 40 s (24 atoms, 140 k-points) to 82 s (48 atoms, 70 k-points) on 16 vCPUs (AMD EPYC), summing to 3.2 min.", "Together these used 2.4 vCPU-hours.", "These runs were for 5 cuts of its faces together."]}}